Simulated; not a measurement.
{"formula": "HgCd2Te3", "space_group": "Cmc2_1", "property": "point defect", "of": {"defect": "Mn on Cd's site"}, "method": {"name": "HSE06 supercell at one k-point, with the atoms held where r²SCAN+rVV10 left them after a search in PBEsol, and corrected for its size", "program": "VASP 6.6.1, with our DFT code for the band gap and the permittivities, and pydefect 0.10.1 for the correction", "known_error": "Twelve levels of V to Ni in five semiconductors, none an oxide or halide, lay 0.2 eV too near the valence band on average and up to 0.75."}, "notes": ["Charges from +3 to −3 were calculated, in a supercell of 48 atoms whose images lie 11.0 Å apart. There, at one mean-value k-point, away from Γ, VASP relaxed 36 defect structures with PBEsol, and then, with r²SCAN+rVV10, the best at each charge that the defect held. A relaxation stops, often at its first step in the second functional, once it is predicted to gain under 4 meV more in the first or 8 meV in the second, and that gain is counted. One that runs out of steps may have up to 50 meV left. The size correction (after Kumagai and Oba) uses a static permittivity of 12.5 to 13.5 by axis.", "VASP then ran HSE06 on one of the defect's structures and on the perfect cell, with the atoms held. Those are the states that were stable in r²SCAN or might become so, with any other spin that lay lowest in PBEsol but that neither of the two could hold, and the hybrid hasn't tested any other charge. The valence-band top is the perfect cell's highest level, moved by r²SCAN's step from its k-point to the true top, and the gap of 1.1 eV is HSE06's by our DFT code. These values leave out spin–orbit coupling, which narrows the ground state's gap by 0.25 eV.", "Where Mn has a partly filled d or f shell, its levels are less sure, since its structures and spins come from semilocal functionals, and a hybrid too can misplace such a shell.", "Only the nearest neighbours are listed, so longer bonds may be left out.", "The remaining notes are on the crystal's structure and ground state.", "The ground state's two gaps alone don't show whether spin–orbit coupling has inverted the bands.", "Without spin–orbit coupling, a narrow gap in r²SCAN+rVV10 of a compound of Sb, Te, Hg or Tl can be too wide as well as too narrow.", "With spin–orbit coupling a gap in r²SCAN+rVV10 is usually too narrow, unless the bands are inverted, so it needn't be nearer the real one than the gap without."], "caution": "Some of these results are doubtful; see the notes after them.", "structure": {"cell": {"a": 13.802, "b": 7.971, "c": 7.563}, "sites": [["Hg", "4a", 0, 0.1668, 0], ["Cd", "8b", 0.1669, 0.3333, 0.4988], ["Te", "4a", 0, 0.167, 0.374], ["Te", "8b", 0.1669, 0.3338, 0.8723]], "relaxed_in": "r²SCAN+rVV10", "starting_structure": "a calculated one from the Open Quantum Materials Database"}, "values": {"host_band_gap_eV": 1.06, "stable_charges": [0], "transition_levels": []}, "ground_state": {"method": "r²SCAN+rVV10", "program": "our DFT code", "energy_above_hull_meV_per_atom": 8, "magnetic_order": "none"}, "notes_on_the_results": {"notes": ["The defect is neutral at every Fermi level, with no level found in the gap. No positive state was found to be stable in the gap. No negative state was found to be stable in the gap.", "Counting from the valence-band top, the study from r²SCAN+rVV10's energies, in the same gap, has no level in the gap.", "At a charge of 0, with five unpaired electrons and 98% of the atoms' spin on one Mn, it has 4 Te at 2.73 Å, where Cd had 4 Te at 2.82 Å.", "Another form of this crystal is 4 meV per atom lower, so this one may be unstable to a distortion that this supercell can't hold."]}, "run_times": {"this_property": ["Our DFT code, r²SCAN single point, 2 runs (12 atoms): 16 s (3×3×3 k-mesh) and 32 s (90 k-points) on 4 vCPUs (AMD EPYC).", "Our DFT code, r²SCAN single point with band energies (12 atoms, 60 k-points, bands at 70 k-points): 29 s on 16 vCPUs (AMD EPYC).", "Our DFT code, r²SCAN single point with band energies (12 atoms, 60 k-points, bands at 4 k-points): 26 s on 4 vCPUs (AMD EPYC).", "Our DFT code, HSE06 single point (12 atoms, 36 k-points): 2.9 min on 16 vCPUs (AMD EPYC).", "Our DFT code, r²SCAN single point with band energies (12 atoms, 60 k-points, bands at 4 k-points): 28 s on 4 vCPUs (AMD EPYC).", "Our DFT code, r²SCAN DFPT Γ-point phonons, permittivity and Born charges with their ground state (12 atoms, 90 k-points, further k-points of its own for the field's response): 3.2 min on 16 vCPUs (AMD EPYC).", "pydefect, finite-size charge corrections, 39 runs: 2 to 3 s each on 4 vCPUs, summing to 88 s.", "Its runs, timed or not, include those on the perfect crystal, and the semilocal search for the defect's structures."]}}